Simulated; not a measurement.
{"formula": "Ba5Ga2Ge", "space_group": "I4/mcm", "property": "electric field gradients and quadrupole couplings", "method": {"name": "r²SCAN", "program": "dft", "known_error": "In our tests on 74 crystals, none a known magnet or with a U, 83 quadrupole couplings lay typically 10% from the measured ones, but small ones can be far off, and in four salts with nearly degenerate d orbitals Fe's Mössbauer splittings were mostly 1.6 to 3 times too large."}, "notes": ["The gradients are for atoms at rest. Vzz is the tensor's principal value of largest size. A coupling is the size of eQVzz/h, for the isotope's tabulated quadrupole moment Q (Stone, IAEA, INDC(NDS)-0833, 2021). A site's number counts its element's sites in the structure's order.", "The gradients are those of the magnetic state, whose order, uneven filling of the orbitals or slight distortion can give a site a gradient or an asymmetry that the structure's symmetry forbids. Where it makes a site's atoms differ, the largest is given. An NQR line leaves out the hyperfine field of that order, which would split it."], "caution": "Some of these results are doubtful; see the notes after them.", "structure": {"cell": {"a": 8.624, "c": 16.83}, "sites": [["Ba", "4c", 0, 0, 0], ["Ba", "16l", 0.1848, 0.6848, 0.1472], ["Ga", "8h", 0.3992, 0.8992, 0], ["Ge", "4a", 0, 0, 0.25]], "relaxed_in": "r²SCAN", "starting_structure": "a guess, made by putting other elements into a known structure and scaling its cell"}, "values": {"sites": {"Ba1": {"Vzz_1e21_V_per_m2": 7.95, "asymmetry": 0.0, "isotope": "137Ba", "quadrupole_coupling_size_MHz": 45.4, "highest_NQR_line_MHz": 22.7}, "Ba2": {"Vzz_1e21_V_per_m2": 3.51, "asymmetry": 0.19, "isotope": "137Ba", "quadrupole_coupling_size_MHz": 20.0, "highest_NQR_line_MHz": 10.1}, "Ga": {"Vzz_1e21_V_per_m2": -6.21, "asymmetry": 0.14, "Vzz_axis": "at right angles to c (towards a neighbouring Ga)", "isotope": "69Ga", "quadrupole_coupling_size_MHz": 25.7, "highest_NQR_line_MHz": 12.9}, "Ge": {"Vzz_1e21_V_per_m2": 2.74, "asymmetry": 0.0, "isotope": "73Ge", "quadrupole_coupling_size_MHz": 13.0, "highest_NQR_line_MHz": 2.16}}}, "ground_state": {"method": "r²SCAN", "program": "dft", "energy_above_hull_meV_per_atom": 32, "magnetic_order": "ferromagnetic", "kind_of_order_is_decided_in_this_method": false}, "notes_on_the_results": {"notes": ["Among the atoms of Ga, Vzz lies along 2 different directions.", "By Löwdin's projections, Ga's p orbital along the axis of Vzz holds 0.83 electrons, and the two across it 0.75 each on average. These counts move charge from anions to cations, so they compare only between sites with like neighbours, and to about 0.03 electron. In our tests an imbalance of under 0.2 electron followed the gradient poorly.", "At Ba1, Ba2 and Ge, a coarser mesh of k-points may change the gradient by up to a quarter, or by 0.04 × 10²¹ V/m² where it is small.", "The remaining notes are on the crystal's structure and ground state.", "The magnetic order is undecided, since the lowest states are too close to rank with confidence. DFT often gives a metal weak moments that the real one lacks, so this one's may not be real."]}, "run_times": {"this_property": ["r²SCAN single point with electric field gradients, 2 runs (16 atoms, spin-polarised): 44 s (147 k-points) and 98 s (392 k-points) on 16 vCPUs (AMD EPYC).", "r²SCAN single point (16 atoms, 147 k-points, spin-polarised): 54 s on 16 vCPUs (AMD EPYC).", "Together these used 52 vCPU-minutes."]}}